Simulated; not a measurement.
{"formula": "CaAuZn2Si", "space_group": "I4mm", "property": "relaxed structure and formation energy", "method": {"name": "r²SCAN", "program": "our DFT code", "known_error": "On alloys and other crystals with few anions or none in our tests, it missed measured formation enthalpies by 0.05 eV per atom and volumes by 1.5% on average. Its competing phases and elements may have used any of our builds. Put on one zero, their energies agreed within 0.13 meV per atom in nine of ten, but about one magnetic run in fifty ended in another state."}, "notes": ["A learned potential took the relaxation's first steps, and DFT finished it. No distortion of lower symmetry was looked for, except any that an order of spins or orbitals brings, so the crystal may be unstable against one.", "The values with spin–orbit coupling rest on a further run, with no atom moved. All the others leave it out. In our tests on six compounds, our DFT code and VASP differed by 0.01 eV per atom on average in the coupling's effect on the formation energy.", "The hull is built from a list of measured and predicted phases of these elements, in the same method. Most of those were relaxed by a learned potential and then loosely by DFT, which in a few left the potential's cell as it was.", "In our tests the cohesive energies of 22 transition metals missed by 0.4 eV per atom on average, and a compound carries its elements' errors in proportion.", "The states at the Fermi level are averaged over about 0.1 eV.", "The formation energy is relative to fcc Ca, fcc Au, hcp Zn and diamond Si.", "Our list of phases has no other structure of this formula, so none was compared."], "structure": {"cell": {"a": 4.122, "c": 10.979}, "sites": [["Ca", "2a", 0, 0, 0], ["Au", "2a", 0, 0, 0.3888], ["Zn", "4b", 0, 0.5, 0.2375], ["Si", "2a", 0, 0, 0.6112]], "relaxed_in": "r²SCAN", "before_relaxation": {"source": "a guess, made by putting other elements into a known structure and scaling its cell", "space_group": "I4mm", "cell": {"a": 4.16, "c": 10.758}, "sites": [["Ca", "2a", 0, 0, 0], ["Au", "2a", 0, 0, 0.3836], ["Zn", "4b", 0, 0.5, 0.2441], ["Si", "2a", 0, 0, 0.6169]]}}, "values": {"formation_energy_eV_per_atom": -0.497, "energy_above_hull_meV_per_atom": 0, "cohesive_energy_eV_per_atom": 3.12, "band_gap_eV": 0.0, "states_at_fermi_level_per_eV_per_atom": 0.28, "unenhanced_sommerfeld_coefficient_mJ_per_K2_per_mol_of_atoms": 0.66, "density_g_per_cm3": 7.05, "volume_Å3_per_atom": 18.66, "magnetic_order": "none", "formation_energy_with_spin_orbit_eV_per_atom": -0.509, "band_gap_with_spin_orbit_eV": 0.0, "states_at_fermi_level_with_spin_orbit_per_eV_per_atom": 0.28, "dimensions_of_bonding": 3, "is_polar": true, "nearest_neighbours_Å": {"Au–Si": 2.44, "Zn–Si": 2.48, "Ca–Au": 3.16}, "neighbours": {"Ca": "4 Au at 3.16 Å, 4 Si at 3.16 Å and 8 Zn (4 at 3.32 and 4 at 3.54 Å)", "Au": "1 Si at 2.44 Å, 4 Zn at 2.65 Å and 4 Ca at 3.16 Å", "Zn": "2 Si at 2.48 Å, 2 Au at 2.65 Å, 4 Zn at 2.91 Å and 4 Ca (2 at 3.32 and 2 at 3.54 Å)", "Si": "1 Au at 2.44 Å, 4 Zn at 2.48 Å and 4 Ca at 3.16 Å"}, "lowest_mixture_of_other_formulas": [{"formula": "Ca2AuSi3", "space_group": "Fmmm", "share_of_atoms": 0.4, "formation_energy_eV_per_atom": -0.688, "structure_is_by_analogy": true}, {"formula": "CaAu2Zn4", "space_group": "P4_2/mnm", "share_of_atoms": 0.331, "formation_energy_eV_per_atom": -0.439, "structure_is_from": "Alexandria"}, {"formula": "CaAu4Zn9", "space_group": "I4/mcm", "share_of_atoms": 0.136, "formation_energy_eV_per_atom": -0.314, "structure_is_by_analogy": true}, {"formula": "Ca4Zn51", "space_group": "R-3", "share_of_atoms": 0.133, "formation_energy_eV_per_atom": -0.196, "structure_is_from": "the Materials Project"}], "energy_above_that_mixture_meV_per_atom": -8}, "notes_on_the_results": {"notes": ["No lower state came from starting with parallel spins."]}, "run_times": {"relaxation_and_ground_state": ["The learned potential PET-MAD, first guess at the structure, which DFT may not use (5 atoms): 9 s on 4 vCPUs (AMD EPYC).", "Our DFT code, r²SCAN single point, 5 runs (5 atoms): from 9 s (400 k-points, light settings) to 16 s (972 k-points) on 4 vCPUs (AMD EPYC), summing to 60 s.", "Our DFT code, r²SCAN relaxation, 2 runs (5 atoms): 20 s (400 k-points, 7 steps) and 22 s (972 k-points, 6 steps) on 4 vCPUs (AMD EPYC).", "Our DFT code, r²SCAN single point with band energies (5 atoms, 512 k-points, bands at 187 k-points): 20 s on 4 vCPUs (AMD EPYC).", "Our DFT code, r²SCAN single point with density of states (5 atoms, 243 k-points, 1,944-point k-mesh for the density of states): 18 s on 4 vCPUs (AMD EPYC).", "Our DFT code, r²SCAN+SOC single point with density of states (5 atoms, 243 k-points, 1,944-point k-mesh for the density of states): 15 s on 16 vCPUs (AMD EPYC).", "Together these used 14 vCPU-minutes."]}}